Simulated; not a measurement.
{"formula": "InTe", "space_group": "Fm-3m", "property": "the optical frequencies, with the atoms that move in each", "method": {"name": "lattice dynamics at Γ, starting from the crystal as relaxed in HSE06+D3", "program": "our DFT code", "run_in": "HSE06+D3", "as_run": ["Our DFT code calculated the vibrations at Γ from displacements in HSE06+D3, for the relaxed crystal. No second code here has checked a metal's vibrations in a hybrid."], "in_general": "The harmonic frequencies at the zone centre of the primitive cell are calculated in the ground state's own method and magnetic order, for a metal or an insulator. They leave out the longitudinal shift, anharmonicity and the rest of the zone, so they can't show that a crystal is stable. Against 15 or more crystals' measurements, r²SCAN's and HSE06's highest frequency was typically 2 or 3% off, more if soft. Our DFT code gives the force constants, or VASP the forces on displaced atoms, from which our own scripts take them. The scripts impose the crystal's symmetry and the acoustic sum rule, and find the modes."}, "notes": ["Our DFT code calculated the vibrations at Γ from displacements in HSE06+D3, for the relaxed crystal. No second code here has checked a metal's vibrations in a hybrid."], "structure": {"cell": {"a": 6.103}, "sites": [["In", "4a", 0, 0, 0], ["Te", "4b", 0.5, 0.5, 0.5]], "relaxed_in": "HSE06+D3", "starting_structure": "a measured one from the Crystallography Open Database"}, "values": {"lowest_optical_vibration_at_Γ_in_cm⁻¹": 97, "highest_vibration_at_Γ_without_the_longitudinal_shift_in_cm⁻¹": 97}, "notes_on_the_results": {"notes": ["Optical vibrations at Γ in cm⁻¹: 97 (×3). Its kinetic energy is 53% In and 47% Te.", "Each element's frequency in cm⁻¹, if one of its atoms moved in every primitive cell, all in step, with the other atoms held, as a root mean square over sites and directions: In 70 and Te 66. The root mean square of all the frequencies at Γ, with the three acoustic ones as zero, is 68 cm⁻¹."]}, "run_times": {"this_calculation": ["Our DFT code, HSE06+D3 finite-difference Γ-point phonons with their ground state (2 atoms, 15×15×15 k-mesh): 1.8 min on 32 vCPUs (AMD EPYC).", "Our DFT code, r²SCAN+rVV10 single point with band energies (2 atoms, 9×9×9 k-mesh, bands at 132 k-points): 6 s on 4 vCPUs (AMD EPYC).", "Together these used 59 vCPU-minutes."]}}